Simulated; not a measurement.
{"formula": "Cu2CdSnTeSe3", "space_group": "Cm", "property": "point defect", "of": {"defect": "Cd vacancy"}, "method": {"name": "HSE06 supercell at one k-point, with the atoms held where r²SCAN+rVV10 left them after a search in PBEsol, and corrected for its size", "program": "VASP 6.6.1, with our DFT code for the band gap and the permittivities, and pydefect 0.10.1 for the correction", "known_error": "This sort of defect wasn't checked systematically, but donors' levels deeper than 0.1 eV were 0.3 eV from measured ones on average, and anion vacancies' 0.5 eV; those tests had no host whose gap r²SCAN closes."}, "notes": ["The remaining notes are on the crystal's structure and ground state.", "r²SCAN+rVV10 puts Cu's and Ag's filled d levels too high, so such a compound's gap is typically 0.6 to 1.1 eV too narrow, and can close."], "caution": "Some of these results are doubtful; see the notes after them.", "values": {"host_band_gap_eV": 0.6, "further_charges_may_be_stable": true}, "structure": {"cell": {"a": 8.385, "b": 8.365, "c": 7.141, "beta": 125.45}, "sites": [["Cu", "4b", 0, 0.237, 0], ["Cd", "2a", 0.4948, 0, 0.4763], ["Sn", "2a", 0.98, 0, 0.4839], ["Te", "2a", 0.383, 0, 0.777], ["Se", "2a", 0.8825, 0, 0.7668], ["Se", "4b", 0.352, 0.257, 0.2074]], "relaxed_in": "r²SCAN+rVV10", "starting_structure": "a calculated one from the Open Quantum Materials Database"}, "ground_state": {"method": "r²SCAN+rVV10", "program": "our DFT code", "energy_above_hull_meV_per_atom": 21, "magnetic_order": "none"}, "repeats": [{"of": "the study of a defect in HSE06", "report": ["Where the record gives no value, any figure that this repeat has for it isn't a value either.", "Our DFT code repeated one HSE06 run for each charge that counts, on the structure that was picked from VASP's runs, with its own PAW files. Counting from the valence-band top, it has (0/−1) not settled (not settled); (−1/−2) at 0.39 eV (0.41 eV). VASP's values are in brackets. The gap, the step from the supercell's k-point to the true valence-band top and the permittivity weren't repeated. Our DFT code's orbitals weren't examined, so VASP's runs decide which states count."], "run_times": {"this_calculation": ["Our DFT code, HSE06 single point, 3 runs (1 k-point): from 71 s (47 atoms, charged cell) to 2.9 min (47 atoms, spin-polarised, charged cell) on 16 vCPUs (AMD EPYC), summing to 5.3 min.", "pydefect, finite-size charge corrections, 2 runs: 2 s each on 4 vCPUs (AMD EPYC).", "Our DFT code, r²SCAN+rVV10 single point with band energies (8 atoms, 100 k-points, bands at 26 k-points): 22 s on 4 vCPUs (AMD EPYC).", "Together these used 87 vCPU-minutes."]}}], "notes_on_the_results": {"notes": ["Charges from +2 to −2 were calculated, in a supercell of 48 atoms whose images lie 11.0 Å apart. There, at one mean-value k-point, away from Γ, VASP relaxed 15 defect structures with PBEsol, and then, with r²SCAN+rVV10, the best at each charge that the defect held. A relaxation stops, often at its first step in the second functional, once it is predicted to gain under 4 meV more in the first or 8 meV in the second, and that gain is counted. One that runs out of steps may have up to 50 meV left. The size correction (after Kumagai and Oba) uses a static permittivity of 13.0 to 13.8 by axis, from our DFT code's perturbation theory with r²SCAN. That functional gives this crystal next to no gap, so the permittivity is a rough one, from a coarse k-mesh that avoids the points of high symmetry.", "VASP then ran HSE06 on two of the defect's structures and on the perfect cell, with the atoms held. Those are the states that were stable in r²SCAN or might become so, and the hybrid hasn't tested any other charge. The valence-band top is the perfect cell's highest level, moved by r²SCAN's step from its k-point to the true top, and the gap of 0.6 eV is HSE06's by our DFT code. Spin–orbit coupling is left out, and may narrow that gap by up to a few tenths of an eV.", "A carrier is widely spread in the hybrid. In so small a cell its exchange with itself and the size correction then make its level too deep, so that isn't settled. In our tests such acceptors came out 0.15 to 0.35 eV deeper than measured.", "As the Fermi level rises through the gap, the defect's charge goes from 0 to −1, then −2. (0/−1) isn't settled: at a charge of 0, a further hole may well be held like the one before it, but this method can't show by how much. (−1/−2) isn't settled, and came out 0.41 eV above the valence-band top and 0.19 eV below the conduction-band bottom. It isn't known whether the defect can turn positive.", "Counting from the valence-band top, the study from r²SCAN+rVV10's energies, in the same gap, has (0/−1) not settled; (−1/−2) not settled. Not all of that study's levels are settled.", "At a charge of −2, its 3 nearest Se (at first 2.66 Å away) move about 0.2 Å inwards, and its nearest Te (at first 2.80 Å away) moves about 0.4 Å inwards. At a charge of −1, with one unpaired electron, its 3 nearest Se (at first 2.66 Å away) move about 0.15 Å inwards, and its nearest Te (at first 2.80 Å away) moves about 0.4 Å inwards.", "At a charge of −1 a carrier has a wide orbital, which in so small a cell gains up to 0.11 eV too much by exchange with itself, so it may be bound that much less.", "At a charge of 0 or above, the vacancy's holes can bond the anions around it in many ways. So further starting structures brought those anions together, or moved one towards the empty site. The most promising new structures, if any, were also relaxed in r²SCAN+rVV10, and count where it finds them clearly lower. A still lower one isn't ruled out. That near the conduction-band bottom, and at so high a charge, (−1/−2) may not lie in the gap at all, given the error of the correction for the cell's size. Not every starting structure settled in the search for a distortion that traps a hole at a charge of −2, so a lower state at a charge of −1 may have been missed.", "In r²SCAN+rVV10 the crystal's bands meet or nearly do, so its step to the valence-band top is rough."]}, "run_times": {"this_property": ["Our DFT code, r²SCAN single point (8 atoms, 48 k-points): 13 s on 4 vCPUs (AMD EPYC).", "Our DFT code, r²SCAN single point (8 atoms, 420 k-points): 29 s on 16 vCPUs (AMD EPYC).", "Our DFT code, r²SCAN single point with band energies (8 atoms, 245 k-points, bands at 334 k-points): 28 s on 16 vCPUs (AMD EPYC).", "Our DFT code, r²SCAN single point with band energies, 3 runs (8 atoms): from 28 s (100 k-points, bands at 4 k-points) to 79 s (245 k-points, bands at 5 k-points) on 4 vCPUs, summing to 2.7 min.", "Our DFT code, HSE06 single point with band energies, 2 runs (8 atoms, 75 k-points): 2.2 min (bands at 3 k-points) and 2.6 min (bands at 5 k-points) on 16 vCPUs (AMD EPYC).", "Our DFT code, HSE06 single point (8 atoms, 75 k-points): 1.7 min on 16 vCPUs (AMD EPYC).", "Our DFT code, r²SCAN DFPT permittivity and Born charges with their ground state (8 atoms, 45 k-points): 8.8 min on 4 vCPUs (Intel Xeon 6975P-C).", "Our DFT code, r²SCAN DFPT Γ-point phonons with their ground state (8 atoms, 45 k-points): 36 min on 4 vCPUs (AMD EPYC 9R45).", "pydefect, finite-size charge corrections, 9 runs: 2 to 4 s each on 4 vCPUs, summing to 22 s.", "Its runs, timed or not, include those on the perfect crystal, and the semilocal search for the defect's structures."]}}